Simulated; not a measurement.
{"formula": "Mg5Au3In", "space_group": "P6_3/mcm", "property": "relaxed structure and formation energy", "method": {"name": "r²SCAN", "program": "our DFT code", "known_error": "On alloys and other crystals with few anions or none in our tests, it missed measured formation enthalpies by 0.05 eV per atom and volumes by 1.5% on average. Its competing phases and elements may have used any of our builds. Put on one zero, their energies agreed within 0.13 meV per atom in nine of ten, but about one magnetic run in fifty ended in another state."}, "notes": ["A learned potential took the relaxation's first steps, and DFT finished it. No distortion of lower symmetry was looked for, except any that an order of spins or orbitals brings, so the crystal may be unstable against one.", "The values with spin–orbit coupling rest on a further run, with no atom moved. All the others leave it out. In our tests on six compounds, our DFT code and VASP differed by 0.01 eV per atom on average in the coupling's effect on the formation energy.", "The hull is built from a list of measured and predicted phases of these elements, in the same method. Most of those were relaxed by a learned potential and then loosely by DFT, which in a few left the potential's cell as it was.", "In our tests the cohesive energies of 22 transition metals missed by 0.4 eV per atom on average, and a compound carries its elements' errors in proportion.", "The states at the Fermi level are averaged over about 0.1 eV.", "A label such as Mg1 counts that element's sites, in the structure's order.", "The formation energy is relative to hcp Mg, fcc Au and tetragonal In.", "Our list of phases has no other structure of this formula, so none was compared."], "structure": {"cell": {"a": 8.155, "c": 5.927}, "sites": [["Mg", "4d", "1/3", "2/3", 0], ["Mg", "6g", 0.3299, 0, 0.25], ["Au", "6g", 0.6567, 0, 0.25], ["In", "2b", 0, 0, 0]], "relaxed_in": "r²SCAN", "before_relaxation": {"source": "a calculated one from the Alexandria database", "space_group": "P6_3/mcm", "cell": {"a": 8.261, "c": 5.954}, "sites": [["Mg", "4d", "1/3", "2/3", 0], ["Mg", "6g", 0.3267, 0, 0.25], ["Au", "6g", 0.6526, 0, 0.25], ["In", "2b", 0, 0, 0]]}}, "values": {"formation_energy_eV_per_atom": -0.451, "energy_above_hull_meV_per_atom": 45, "cohesive_energy_eV_per_atom": 2.81, "band_gap_eV": 0.0, "states_at_fermi_level_per_eV_per_atom": 0.24, "unenhanced_sommerfeld_coefficient_mJ_per_K2_per_mol_of_atoms": 0.56, "density_g_per_cm3": 8.05, "volume_Å3_per_atom": 18.97, "magnetic_order": "none", "formation_energy_with_spin_orbit_eV_per_atom": -0.462, "band_gap_with_spin_orbit_eV": 0.0, "states_at_fermi_level_with_spin_orbit_per_eV_per_atom": 0.24, "dimensions_of_bonding": 3, "is_polar": false, "nearest_neighbours_Å": {"Mg–Au": 2.67, "In–In": 2.96, "Mg–Mg": 2.96}, "neighbours": {"Mg1": "8 Mg (2 at 2.96 and 6 at 3.11 Å) and 6 Au at 3.06 Å", "Mg2": "5 Au (1 at 2.67, 2 at 2.75 and 2 at 2.97 Å), 2 In at 3.07 Å and 4 Mg at 3.11 Å", "Au": "9 Mg at 2.67 to 3.06 Å and 2 In at 3.17 Å", "In": "2 In at 2.96 Å, 6 Mg at 3.07 Å and 6 Au at 3.17 Å"}, "shortest_distances_of_other_pairs_Å": {"Au–Au": 3.91}, "lowest_mixture_of_other_formulas": [{"formula": "Mg2Au", "space_group": "Pnma", "share_of_atoms": 0.667, "formation_energy_eV_per_atom": -0.512}, {"formula": "MgAuIn", "space_group": "F-43m", "share_of_atoms": 0.333, "formation_energy_eV_per_atom": -0.464, "structure_is_from": "Alexandria"}], "energy_above_that_mixture_meV_per_atom": 45}, "notes_on_the_results": {"notes": ["The relaxed crystal is itself among the listed phases, one from Alexandria.", "No lower state came from starting with parallel spins."]}, "run_times": {"relaxation_and_ground_state": ["The learned potential PET-MAD, first guess at the structure, which DFT may not use (18 atoms): 8 s on 4 vCPUs (AMD EPYC).", "Our DFT code, r²SCAN single point, 5 runs (18 atoms): from 12 s (36 k-points, spin-polarised) to 37 s (150 k-points, spin-polarised, light settings) on 4 vCPUs, summing to 2.0 min.", "Our DFT code, r²SCAN relaxation (18 atoms, 175 k-points, 4 steps): 14 s on 4 vCPUs (AMD EPYC 9R45).", "Our DFT code, r²SCAN single point with band energies (18 atoms, 175 k-points, bands at 78 k-points): 75 s on 4 vCPUs (Intel Xeon).", "Our DFT code, r²SCAN single point with density of states (18 atoms, 80 k-points, 640-point k-mesh for the density of states): 19 s on 4 vCPUs (Intel Xeon 6975P-C).", "Our DFT code, r²SCAN+SOC single point with density of states (18 atoms, 80 k-points, 640-point k-mesh for the density of states): 43 s on 16 vCPUs (AMD EPYC).", "Together these used 27 vCPU-minutes."]}}